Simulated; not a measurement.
{"formula": "MnAu4", "space_group": "I4/mmm", "property": "orbital make-up of the electronic states", "method": {"name": "r²SCAN, with Löwdin's projections of the states", "program": "our DFT code", "known_error": "In our tests on 61 crystals, our DFT code and VASP agreed within 0.05 eV on a centre and 1 point on a share nine times in ten, but another choice of orbitals often changes a share by 10 to 60% of itself, and typically moves a centre by 0.1 eV, or by 0.3 for an early metal's d and 0.7 for a metal's p."}, "notes": ["Our DFT code projects the states on free atoms' orbitals, made orthogonal by Löwdin's method, and our own script averages over energy, so counts and shares are approximate.", "A shell's centre is the mean energy of the middle 80% of its filled states, over all its element's atoms, and its marks are the means around their 10% and 90% points. Its count includes its share of the bonds, so a formally empty shell has one too.", "Energies are from the Fermi level, and states are counted down to −12 eV. A shell may have gaps between its marks, so its centre is a mean and needn't be a level. Weight in a distant band can pull a mark far out, and the centre too.", "Densities of states are of both spins, and are converged to about 5%, except beside narrow peaks and in dips. Those at the Fermi level are averaged over about 0.1 eV, so beside a steep edge they take in its tail.", "These states are calculated without spin–orbit coupling, which would split Au 5d.", "The remaining notes are on the crystal's structure and ground state.", "r²SCAN can give a metal moments that are too large, or that the real one lacks, and can choose the wrong order."], "caution": "Some of these results are doubtful; see the notes after them.", "structure": {"cell": {"a": 2.997, "c": 19.069}, "sites": [["Mn", "2a", 0, 0, 0], ["Au", "4e", 0, 0, 0.1985], ["Au", "4e", 0, 0, 0.4075]], "relaxed_in": "r²SCAN", "starting_structure": "a calculated one from the Alexandria database"}, "values": {"filled_shells": {"Mn 3d": {"electrons_per_atom": 5.5, "centre_eV": -3.33, "lower_mark_eV": -5.6, "upper_mark_eV": -1.7}, "Au 5d": {"electrons_per_atom": 9.8, "centre_eV": -4.48, "lower_mark_eV": -6.4, "upper_mark_eV": -2.5}}, "states_at_the_fermi_level_per_eV_per_atom": 0.33, "mean_states_per_eV_per_atom_in_ranges_from_the_fermi_level": {"−1.5 to 0 eV": 0.32, "−0.3 to 0 eV": 0.33, "0 to 0.3 eV": 0.32, "0 to 1.5 eV": 0.39}, "shares_at_the_fermi_level_percent": {"Mn 3d": 21, "Au 5d": 19, "the rest": 60}, "states_at_the_fermi_level_per_eV_per_atom_of_its_element": {"Mn 3d": 0.34, "Au 5d": 0.079}}, "ground_state": {"method": "r²SCAN", "program": "our DFT code", "energy_above_hull_meV_per_atom": 54, "magnetic_order": "antiferromagnetic", "kind_of_order_is_decided_in_this_method": false}, "notes_on_the_results": {"notes": ["Within 1.5 eV of the Fermi level the density of states, per eV and atom and averaged over about 0.1 eV, is highest (0.52) at +1.20 eV. Within 1.5 eV of the Fermi level it is lowest (0.30) at −0.95 eV.", "The rest of the states lies in shells that aren't named, such as most elements' outer s, or in no orbital, as between the atoms. At the Fermi level it is so large that the named shells are a poor description. Most metals' empty p shells aren't projected on, so their neighbours' counts and shares take in part of that weight.", "The remaining notes are on the crystal's structure and ground state.", "Started from a learned potential's guess instead, DFT relaxes the crystal into another form, with space group I4/mmm and 17.20 Å³ per atom, which is 38 meV per atom lower.", "The crystal lies 54 meV per atom above another structure of this formula, one from the Materials Project in space group I4/m."]}, "run_times": {"this_property": ["Our DFT code, r²SCAN single point with density of states (10 atoms, 432 k-points, 1,936-point k-mesh for the density of states, spin-polarised): 38 s on 16 vCPUs (Intel Xeon)."]}}